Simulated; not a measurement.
{"formula": "AgNiPuO6", "space_group": "P-31c", "property": "plasma frequency and Fermi velocity", "method": {"name": "r²SCAN+U (U = 2.4 eV on Ni and 1 eV on Pu)", "program": "The DFT code and BoltzTraP2 26.3.1", "known_error": "In our tests on 28 metals, its plasma frequencies missed the measured ones by 13% in the median and were mostly too high, most of all in the magnets Fe and FeSn, at 1.7 and 2.6 times the measured."}, "notes": ["BoltzTraP2 interpolated the bands from 315 irreducible k-points. The sums over the Fermi surface are at 300 K, without spin–orbit coupling. The plasma frequency is Drude's, unscreened. All electrons are taken to have one mean free path λ, which isn't calculated. Correlations that make electrons heavier are left out.", "In reality an actinide's 5f bands are much changed by spin–orbit coupling and by correlation, which are left out, so these figures are only a rough guide wherever those bands reach the Fermi level.", "These figures depend on the U, and this method can leave a real Mott insulator metallic.", "These are the figures of the magnetic order that is given, and can change much with that order.", "The remaining notes are on the crystal's structure and ground state.", "r²SCAN+U can choose the wrong magnetic order, or give one to a crystal that really has none."], "caution": "Some of these results are doubtful; see the notes after them.", "structure": {"cell": {"a": 5.175, "c": 9.349}, "sites": [["Ag", "2b", 0, 0, 0], ["Ni", "2c", "1/3", "2/3", 0.25], ["Pu", "2d", "2/3", "1/3", 0.25], ["O", "12i", 0.0012, 0.3481, 0.6349]], "relaxed_in": "r²SCAN+U (U = 2.4 eV on Ni and 1 eV on Pu)", "starting_structure": "a calculated one from the Alexandria database"}, "values": {"plasma_frequency_eV": 0.46, "rms_fermi_velocity_1e5_m_per_s": 0.99, "resistivity_times_mean_free_path_1e-16_ohm_m2": 249, "lowest_plasma_frequency_eV": 0.37, "highest_plasma_frequency_eV": 0.6, "resistivity_times_mean_free_path_along_best_axis_1e-16_ohm_m2": 162, "resistivity_times_mean_free_path_along_worst_axis_1e-16_ohm_m2": 342, "spin_polarisation_of_current_percent": -27}, "ground_state": {"method": "r²SCAN+U", "program": "dft", "energy_above_hull_meV_per_atom": 220, "magnetic_order": "ferrimagnetic"}, "notes_on_the_results": {"notes": ["The plasma frequency is 0.37 eV in the ab plane and 0.60 along c, with a root mean square of 0.46.", "The resistivity times λ is 342 × 10⁻¹⁶ Ω m² in the ab plane and 162 along c, with a harmonic mean of 249.", "The mean plasma frequency is 0.28 eV for the majority spin and 0.36 eV for the minority spin, which add in squares. In these sums the two spins have 0.04 and 0.05 states per eV and atom, with root-mean-square velocities of 0.90 and 1.06 × 10⁵ m/s. With one relaxation time, the current's spin polarisation is 27%, in favour of the minority spin.", "In this method it has few carriers, whose number rests on a slight overlap of the bands, so these figures are only rough.", "The remaining notes are on the crystal's structure and ground state.", "The ground state's moments on plutonium are the spins alone, without the orbital moments that spin–orbit coupling brings. The real moments on plutonium, and their order, may be quite different, or they may vanish.", "The crystal comes out as a metal with its U, which suits insulators: a U favours moments, and an order of charges or orbitals that would open a gap can be missed.", "Spin–orbit coupling takes the ground state's density of states at the Fermi level from 0.13 to 0.17 per eV per atom."]}, "run_times": {"this_property": ["r²SCAN+U single point with band energies, 5 runs (18 atoms, 600 k-points, spin-polarised): from 73 s (bands at 126 k-points) to 2.6 min (bands at 320 k-points) on 16 vCPUs (Intel Xeon), summing to 10 min.", "BoltzTraP2, band interpolation and Boltzmann transport, 3 runs (18 atoms, 11 bands): from 4 s (126 irreducible k-points) to 5 s (315 irreducible k-points) on 4 vCPUs (AMD EPYC), summing to 14 s.", "Together these used 2.7 vCPU-hours."]}}